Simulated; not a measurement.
{"film": "amorphous Ga₂O₃", "defect": "two H in an oxygen vacancy", "method": "Plane-wave PAW DFT in VASP 6.6.1, with the potentials In_d, Ga_d_GW, Zn, O and H, at 450 eV, in a periodic amorphous cell of about 72 metal atoms, made self-consistent at the one k-point (¼, ¼, ¼). Each run begins with a rough one in PBEsol, which in a charged cell gives a BRMIX warning, as it starts from neutral atoms. Every run is a single point at a structure that r²SCAN relaxed in our DFT code, in a cell that a learned potential had quenched. A defect's structure is a minimum from a search about one site. It needn't be the lowest there, nor its charge the stable one. The cell has one defect for about 100 O, and a uniform background cancels any charge. Its O are matched to the perfect film's by the least movement, which also names any vacant site, and a distance from the defect is from the nearest of that site and its H. r²SCAN and LAK are meta-GGAs, and HSE06 is a screened hybrid. A shift is a core electron's binding energy, as XPS sees it, less its element's mean in the perfect cell. An initial-state shift has no hole, and is that of the depth of r²SCAN's 1s level, for the metals too. A shift with the hole comes from the cost in total energy of taking an electron from one atom's O 1s, In 3d, Ga 2p or Zn 2p shell and out of the cell, while the valence electrons relax, without spin, and the atoms and the other core electrons are held. That cost less the 1s level's depth is set against its mean over eight O, or two atoms of that metal, drawn at random from the perfect cell, and the difference is added to the initial-state shift. A defect's cell is aligned with the perfect one on the levels of the half of the atoms that lie furthest from the defect. The atoms described are any hydroxyl's O, the nearest metal to any H on metal and, where electrons are trapped, the nearby metal or pair of metals whose spheres gain most s electrons in r²SCAN. Beside an H, those must also match the metals that hold the electrons in our DFT code. If that leaves no O or no metal, the most changed one is added, which is that within 4 Å whose 1s level the defect moves most, up or down. In, Ga and Zn count as bonded to O within 2.65, 2.35 and 2.5 Å, and to H within 2.45, 2.2 and 2.25, and H to O within 1.3.", "film's_making": "The film is modelled by 8 cubic, periodic and stoichiometric cells of 180 atoms, with no surface and no hydrogen of their own. A learned potential cooled each from a melt, at 10 K/ps from 1,900 to 700 K, at no pressure. r²SCAN relaxed the cells to zero pressure, though a cube keeps a shear stress of about 1 GPa, and aged them: it put a vacancy (neutral, and +2) or a proton at each O, or a hydride beside each metal atom, relaxed, undid that and relaxed again, and kept any form that was over 0.04 eV lower with no O–O or metal–metal bond. A wider search can still find lower ones. A sputtered or ALD film isn't made so, and its structure may differ.", "known_errors": "An initial-state shift can have the wrong sign beside a defect: in our first 450 or so defects, r²SCAN's hole added 0.4 to 1.0 eV at a hydroxyl, and took 0.3 to 1.0 eV from a metal with trapped electrons, 0.2 ± 0.1 from a hydride's metal and 0.1 ± 0.2 from an O beside a vacancy. Beside a charged defect that was alone, with no free carriers, the shifts would be roughly 0.2 eV higher for each positive charge and lower for each negative one, which can be 100% of them, and that isn't added. The few drawn atoms leave the zero of the shifts with a hole unsure by about 0.04 eV, or 8% of a shift of 0.5 eV. In five defects' cells, a cutoff of 600 eV or four k-points moved r²SCAN's shifts by at most 0.01 eV, or 2% of their mean size. Between gases, such shifts were within about 5% of those of PySCF with all electrons, though each metal had only two or three gases. No larger cell was tried, and no second code has repeated a film.", "lab_check": "Against hydroxyls' measured O 1s shifts in eight crystalline hydroxides and oxyhydroxides, r²SCAN's were 14% (0.16 eV) off on average, mostly too small, which passes our bar of 25%. LAK's and HSE06's were 12% off. In amorphous InGaZnO₄, ZnGa₂O₄ and ZnAl₂O₄, seven separations of O 1s from a metal's line, less the same in that metal's own oxide, were 92% (0.23 eV) off in r²SCAN, which misses that bar, though the sources themselves scatter by 0.1 to 0.3 eV. The shifts of metal–metal bonds in GaSe and InSe had the right sign and were 33% too small, but are too few for a test. No shift at a vacancy or a hydride was checked.", "series": "XPS shifts: pairs of H in oxygen vacancies in amorphous Ga₂O₃", "cell": {"name": "cell 3, site 104", "atoms_with_no_defect": "Ga72 O108", "side_Å": 12.74, "film's_density_g/cm³": 5.26}, "charge": "0", "hydrogen_is": "two H on metals", "metals_about_the_vacant_site_in_the_perfect_film": "Ga3", "atoms_within_4_Å_of_the_defect_or_described_below,_by_their_numbers_in_this_cell,_xyz_in_Å": "the vacant site: -0.08 1.44 -1.06; H 179: 0.00 0.00 0.00; H 180: -0.13 1.64 -1.39; Ga 24: -0.93 -0.17 1.24; Ga 22: -0.45 0.41 -2.37; Ga 7: 1.44 0.80 -0.12; Ga 6: -1.02 2.86 0.12; O 85: 1.33 -0.42 -1.71; O 73: -0.89 -1.96 0.61; O 171: 0.51 2.00 1.12; O 176: 2.26 -0.63 0.76; O 175: -2.05 1.22 0.73; O 80: 0.46 4.01 -0.61; O 90: -2.12 1.15 -3.08; O 118: -2.25 3.24 -1.29; O 158: 0.00 2.93 -3.74; Ga 39: 0.42 4.22 -2.48; O 166: -1.36 -1.24 -2.30; O 87: 0.47 0.38 -4.05; O 116: 2.90 1.76 -0.74; Ga 49: -1.55 -2.54 -1.02; O 125: -0.56 -0.42 3.07; Ga 55: 2.55 -1.72 -0.87; Ga 17: -3.46 1.83 -1.86; Ga 64: 0.37 -3.27 1.07; Ga 27: -1.65 2.31 -4.51; Ga 61: 3.28 2.50 -2.40; O 100: 1.63 -3.28 -0.35; O 120: 2.32 4.07 -2.84; Ga 60: 1.39 2.02 -4.83; O 104: 2.86 1.24 -3.70; Ga 16: 1.94 -0.81 -3.54; O 88: 1.05 -2.69 2.68; O 178: -2.03 4.14 1.09; O 130: -3.71 -0.13 -1.51", "atoms": [{"line": "O 1s of atom 88", "is": "the most changed O within 4 Å", "neighbours_(and_how_many_O_each_metal_has)": "Ga at 1.84 Å (4 O), Ga at 1.90 Å (5 O), Ga at 1.91 Å (5 O)", "from_the_defect_Å": 3.94, "in_the_perfect_film": "Ga at 1.81 Å (4 O), Ga at 1.88 Å (5 O), Ga at 1.91 Å (5 O)", "moved_from_there_Å": 0.1, "initial-state_shift_in_r²SCAN_eV": 0.28, "of_which_the_change_from_the_perfect_film_eV": -0.33, "shift_with_the_hole_eV": {"r²SCAN": 0.24, "LAK": 0.25, "HSE06": 0.26}}, {"line": "Ga 2p of atom 24", "is": "the nearest metal to an H on metal", "neighbours": "O at 1.86, 1.88 and 1.90 Å; H at 1.56 Å; nearest metal Ga at 2.90 Å", "from_the_defect_Å": 1.56, "in_the_perfect_film": "O at 1.83, 1.87, 1.88 and 1.94 Å; nearest metal Ga at 2.89 Å", "moved_from_there_Å": 0.41, "initial-state_shift_in_r²SCAN_eV": 0.64, "of_which_the_change_from_the_perfect_film_eV": -0.02, "shift_with_the_hole_eV": {"r²SCAN": 0.43, "LAK": 0.44, "HSE06": 0.45}}, {"line": "Ga 2p of atom 22", "is": "the nearest metal to an H on metal", "neighbours": "O at 1.89, 1.91, 1.97 and 2.07 Å; H at 1.60 Å; nearest metal Ga at 2.93 Å", "from_the_defect_Å": 1.6, "in_the_perfect_film": "O at 1.81, 1.86, 1.92, 1.94 and 2.10 Å; nearest metal Ga at 2.92 Å", "moved_from_there_Å": 0.16, "initial-state_shift_in_r²SCAN_eV": 0.4, "of_which_the_change_from_the_perfect_film_eV": 0.4, "shift_with_the_hole_eV": {"r²SCAN": 0.16, "LAK": 0.19, "HSE06": 0.13}}], "other_atoms_within_4_Å": {"columns": "the atom (and its neighbours), its distance from the defect in Å, its initial-state shift in r²SCAN, and the change in that from the perfect film, in eV", "rows": ["Ga 7 (4 O and 2 H, was 5 O) 1.65 0.38 0.29", "Ga 6 (5 O and 1 H, was 5 O) 2.08 0.12 0.21", "O 85 (Ga4) 2.21 -0.02 0.12", "O 73 (Ga3) 2.24 0.18 -0.23", "O 171 (Ga3) 2.32 0.40 -0.17", "O 176 (Ga3) 2.46 -0.07 -0.03", "O 175 (Ga3) 2.50 0.14 0.08", "O 80 (Ga3) 2.56 0.02 -0.07", "O 90 (Ga4) 2.66 0.19 0.15", "O 118 (Ga3) 2.66 -0.46 0.06", "O 158 (Ga3) 2.68 -0.16 0.00", "Ga 39 (4 O) 2.86 0.36 -0.10", "O 166 (Ga3) 2.95 0.36 0.24", "O 87 (Ga4) 3.00 0.30 0.01", "O 116 (Ga3) 3.02 0.55 0.01", "Ga 49 (4 O, was 5 O) 3.14 0.15 0.02", "O 125 (Ga3) 3.15 0.97 0.06", "Ga 55 (5 O) 3.20 -0.12 0.15", "Ga 17 (5 O) 3.37 -0.11 0.07", "Ga 64 (4 O) 3.46 0.17 -0.11", "Ga 27 (5 O) 3.54 0.20 0.06", "Ga 61 (4 O) 3.66 0.20 0.08", "O 100 (Ga3) 3.68 0.40 0.00", "O 120 (Ga3) 3.75 0.14 -0.02", "Ga 60 (6 O, was 5 O) 3.78 -0.04 0.08", "O 104 (Ga4, was Ga3) 3.80 -0.06 0.11", "Ga 16 (6 O, was 5 O) 3.86 -0.15 0.05", "O 178 (Ga3) 3.97 -0.23 -0.04", "O 130 (Ga3) 3.98 -0.37 0.07"]}, "initial-state_shifts_in_r²SCAN_of_the_cell's_107_O": {"mean_change_from_the_perfect_film_of_the_19_within_4_Å_eV": 0.0, "greatest_eV": {"here": 0.97, "at_the_same_sites_in_the_perfect_film": 0.91}, "number_over_+0.8_eV": {"here": 1, "at_the_same_sites_in_the_perfect_film": 1}}, "mean_seconds_for_one_hole_on_16_vCPUs,_with_the_last_two_starting_from_r²SCAN's_orbitals": {"the start in PBEsol": 267, "r²SCAN": 348, "LAK": 339, "HSE06": 2633}, "run_times": ["r²SCAN ground state, with core levels and field gradients, in VASP, 2 runs (180 to 181 atoms): 475 to 583 s each on 16 vCPUs (Intel Xeon).", "single points with a core hole in r²SCAN, then LAK, then HSE06, in VASP, 3 runs (181 atoms): 2,190 to 4,361 s each on 16 vCPUs (AMD EPYC, Intel Xeon).", "LAK ground state, with core levels and field gradients, in VASP (181 atoms): 847 s on 16 vCPUs (AMD EPYC).", "HSE06 ground state, with core levels and field gradients, in VASP (181 atoms): 4,400 s on 16 vCPUs (AMD EPYC)."]}